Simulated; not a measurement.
{"material": "amorphous Ta₂O₅", "defect": "Al in place of Ta", "method": "These results are calculated by density functional theory, in the hybrid HSE06 unless a key names another functional. The film is modelled by 6 periodic cells, with no surface, which were chosen from 8 for a low energy and a wide gap. First the learned potential PET-MAD-S 1.6 quenched them from the melt at about 70 K/ps, with springs to keep hot anions from pairing. r²SCAN then aged each by keeping whichever of over 100 local disturbances lowered it, and r²SCAN+rVV10 relaxed it to zero stress. Plain r²SCAN then relaxed its atoms once more. Each site is a random Ta atom of a cell. The film only relaxes about the defect, and isn't melted or annealed with it, so an impurity that was there during growth may be bonded otherwise. Our plane-wave PAW DFT code relaxed each charge at fixed volume and spin, first in r²SCAN (500 eV) from distorted starts and from the neighbouring charges' structures, and then in HSE06 (450 eV) from the best of those, at Γ. Spin–orbit coupling and zero-point motion are left out. Charged cells have Kumagai and Oba's correction, and vertical levels that of Gake et al., both in our own code, with the film's dielectric constants from perturbation theory in r²SCAN, at Γ in one to three of its cells.", "known_error": "In our tests, mostly on vacancies, H and main-group guests in oxides and nitrides, a site's thermodynamic level in HSE06 moved by 0.05 eV in VASP at the same structures (root mean square), by 0.2 in a cell four times as large, and by 0.2 with 60% more starts, which moved a mean of six sites by 0.1. Most hardly moved, and a few by 1 eV or more. Those starts moved HSE06's vertical levels by 0.4 eV, and formation energies in both HSE06 and r²SCAN by 0.2, apart from two sites in Si₃N₄. Where we compared them, HSE06's gaps of such cells lay from about 1.5 eV under measured ones (SiO₂ and AlN) to about 1 over (Nb₂O₅), so whether a level near an edge is in a real film's gap isn't settled.", "check_against_measurements": "In HSE06, eleven vertical levels in amorphous oxides were 0.9 eV from measured absorption, photoemission and detrapping energies (root mean square), which misses our bar of 0.6, though an absorption also has the attraction that these leave out. The error in a change was 1.2 eV, against 2.1 for predicting none. HSE06's thermodynamic levels in two silicate glasses failed against redox potentials in melts: under 80% of pairs were in order, and changes were worse than predicting none. A melt compensates each charge and these cells don't, and the errors follow the defect's charge, by about 1 eV for each unit.", "definitions": "A level is the Fermi level at which two relaxed charges are equal in energy, whatever barrier lies between them. A vertical level keeps the atoms of its first charge, and has no attraction between electron and hole. Each method's edges are its own highest filled and lowest empty levels of the same cell with nothing added. They can be tail states, and they and the film's own traps can lie on the miscoordinated atoms that a fast quench leaves. U is the level at which a charge gains an electron less that at which it loses one. It is given only at sites where every carrier is on or beside the defect, and the spin on the Al changes in both steps with no bond between anions made or broken, so its mean needn't be the difference of the mean levels. A carrier counts as spread if under about half of it lies in a sphere of 15 atoms' volume. So small a cell can't hold a shallow, hydrogen-like state. A state with no unpaired electron is spin-restricted. Each method has its own state of each charge, which is the lowest that it found, except that one with a spread carrier has to be 0.7 eV lower to count, and one with a carrier trapped elsewhere 0.5 eV. Charges that weren't tried can be lower, as the film itself can trap further carriers. A bond is any contact within 0.45 Å of the covalent radii's sum that no third atom bridges at over 80°. Formation energies have the Fermi level at the method's own valence edge, and exchange atoms with fcc Al and bcc Ta. They leave out what the glass itself gained, where undoing the defect shows a gain. If the Al held all the change, its formal valence would be the charge plus 5.", "charges_tried": ["0", "−1", "−2"], "sites": 6, "levels": [{"charges": "0/−1", "above_valence_edge_in_hse06_ev": {"mean": 2.16, "standard_deviation": 0.25, "sites": 6}, "below_conduction_edge_in_hse06_ev": {"mean": 2.72, "standard_deviation": 0.31, "sites": 6}, "above_valence_edge_by_site_in_hse06_ev": [2.32, 1.88, 2.52, 1.91, 2.24, 2.11], "above_valence_edge_where_all_carriers_are_on_or_beside_the_defect_in_hse06_ev": {"mean": 2.19, "standard_deviation": 0.25, "sites": 4}, "above_valence_edge_in_r2scan_ev": {"mean": 1.16, "standard_deviation": 0.18, "sites": 6}, "notes_on_hse06": ["At 4 of the 6 sites the spin changes on the atoms beside the Al, and hardly on the Al itself.", "At 2 of the 6 sites a carrier lies mainly on the film's atoms beyond the defect's first neighbours at charge 0, in a trap that the film has anyway or that the defect made."]}, {"charges": "−1/−2", "above_valence_edge_in_hse06_ev": {"mean": 1.24, "standard_deviation": 0.21, "sites": 6}, "below_conduction_edge_in_hse06_ev": {"mean": 3.64, "standard_deviation": 0.27, "sites": 6}, "above_valence_edge_by_site_in_hse06_ev": [0.98, 1.48, 1.29, 0.99, 1.43, 1.28], "above_valence_edge_in_r2scan_ev": {"mean": 0.58, "standard_deviation": 0.23, "sites": 6}, "notes_on_hse06": ["At all 6 sites the spin changes on the atoms beside the Al, and hardly on the Al itself."]}, {"charges": "0/−2", "above_valence_edge_in_hse06_ev": {"mean": 1.7, "standard_deviation": 0.16, "sites": 6}, "below_conduction_edge_in_hse06_ev": {"mean": 3.18, "standard_deviation": 0.23, "sites": 6}, "above_valence_edge_by_site_in_hse06_ev": [1.65, 1.68, 1.9, 1.45, 1.83, 1.69], "above_valence_edge_where_all_carriers_are_on_or_beside_the_defect_in_hse06_ev": {"mean": 1.72, "standard_deviation": 0.2, "sites": 4}, "above_valence_edge_in_r2scan_ev": {"mean": 0.87, "standard_deviation": 0.15, "sites": 6}, "notes_on_hse06": ["At 2 of the 6 sites a carrier lies mainly on the film's atoms beyond the defect's first neighbours at charge 0, in a trap that the film has anyway or that the defect made."]}], "vertical_levels": [{"from_charge": "−1", "to_charge": "−2", "above_valence_edge_in_hse06_ev": {"mean": 3.07, "standard_deviation": 0.32, "sites": 6}, "below_conduction_edge_in_hse06_ev": {"mean": 1.81, "standard_deviation": 0.35, "sites": 6}, "above_valence_edge_by_site_in_hse06_ev": [2.75, 3.21, 2.91, 2.73, 3.49, 3.33]}], "states_in_hse06": [{"charge": "0", "sites_by_where_its_carriers_lie": {"on or beside the defect": 4, "some trapped elsewhere in the film": 2}, "sites_where_it_is_the_lowest_of_the_charges_tried_somewhere_in_the_gap": 6, "sites_by_unpaired_electrons": {"0": 6}, "sites_with_a_new_bond_between_anions": {"O–O": 6}, "the_guests_spin_and_bonds_are_of": "the 4 of these sites with no carrier elsewhere", "bonds_of_the_added_Al": {"O": {"mean_number": 4.5, "mean_length_angstrom": 1.81}}, "formation_energy_in_r2scan_ev": {"mean": 3.78, "standard_deviation": 0.34, "sites": 6}}, {"charge": "−1", "sites_by_where_its_carriers_lie": {"on or beside the defect": 6}, "sites_where_it_is_the_lowest_of_the_charges_tried_somewhere_in_the_gap": 0, "sites_by_unpaired_electrons": {"1": 6}, "sites_by_element_with_most_spin": {"O": 6}, "spin_on_the_added_Al_where_the_state_has_unpaired_electrons": {"mean": 0.0, "standard_deviation": 0.0, "sites": 6}, "bonds_of_the_added_Al": {"O": {"mean_number": 5.0, "mean_length_angstrom": 1.85}}, "formation_energy_in_r2scan_ev": {"mean": 4.95, "standard_deviation": 0.22, "sites": 6}}, {"charge": "−2", "sites_where_it_is_the_lowest_of_the_charges_tried_somewhere_in_the_gap": 6, "sites_by_unpaired_electrons": {"0": 6}, "bonds_of_the_added_Al": {"O": {"mean_number": 5.0, "mean_length_angstrom": 1.85}}, "formation_energy_in_r2scan_ev": {"mean": 5.53, "standard_deviation": 0.22, "sites": 6}}], "film": {"cells": 6, "atoms_in_a_cell": {"O": 75, "Ta": 30}, "atoms_of_all_its_cells_by_number_of_bonds_in_r2scan": {"O": {"2": 305, "3": 144, "4": 1}, "Ta": {"4": 2, "5": 50, "6": 109, "7": 18, "8": 1}}, "density_in_r2scan_rvv10_g_per_cm3": 7.66, "static_dielectric_constant_in_r2scan": 22.49, "electronic_dielectric_constant_in_r2scan": 4.44, "gap_in_hse06_ev": 4.88, "gap_in_r2scan_ev": 3.78, "cells_found_to_trap_one_hole_stably_with_nothing_added_in_hse06": "6 of 6", "level_of_that_hole_above_valence_edge_in_hse06_ev": {"mean": 1.01, "standard_deviation": 0.08, "sites": 6}, "cells_found_to_trap_one_electron_stably_with_nothing_added_in_hse06": "6 of 6", "level_of_that_electron_above_valence_edge_in_hse06_ev": {"mean": 4.6, "standard_deviation": 0.14, "sites": 6}}, "run_times": ["a batch of r²SCAN relaxations in our DFT code, 82 runs (105 atoms): 13 to 554 s each on 16 vCPUs (AMD EPYC, Intel Xeon).", "a batch of HSE06 relaxations in our DFT code, 44 runs (105 atoms): 36 to 1,741 s each on 16 vCPUs (AMD EPYC).", "a batch of HSE06 single points in our DFT code, 6 runs (105 atoms): 30 to 53 s each on 16 vCPUs (AMD EPYC)."]}